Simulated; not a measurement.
{"material": "A free film of polar orthorhombic (Pca2₁) Hf0.5Zr0.5O2 with (011) faces, 8 layers of cations thick, at its crystal's own lattice, bare", "series": ["A free film of Hf0.5Zr0.5O2, about 1.5 nm thick, at its crystal's own lattice, bare. What changes is the phase and its face.", "A free film of a compound in the phase polar orthorhombic (Pca2₁) with (011) faces, 8 layers of cations thick, at its crystal's own lattice, bare. What changes is the compound.", "A free film of Hf0.5Zr0.5O2 with faces that come from the fluorite cube's {110}, 8 layers of cations thick, at its crystal's own lattice, bare. What changes is the phase and its face.", "A free film of polar orthorhombic (Pca2₁) Hf0.5Zr0.5O2 with (011) faces, at its crystal's own lattice, bare. What changes is the thickness.", "A free film of polar orthorhombic (Pca2₁) Hf0.5Zr0.5O2 with (011) faces, 8 layers of cations thick, bare. What changes is the strain.", "A free film of polar orthorhombic (Pca2₁) Hf0.5Zr0.5O2 with (011) faces, 8 layers of cations thick, at its crystal's own lattice. What changes is what cancels the polarisation's bound charge.", "A free film of polar orthorhombic (Pca2₁) Hf0.5Zr0.5O2 with (011) faces, 8 layers of cations thick, at its crystal's own lattice, with both faces ended alike. What changes is the ending."], "method": "Plane-wave PAW DFT in VASP 6.6.1, with static nuclei and a 600 eV cutoff, on a neutral periodic film of Zr8Hf8O32 with 14 Å of vacuum and a dipole correction. It was cut from the crystal's r²SCAN+rVV10 structure (indexed on a cell of 5.248, 5.039 and 5.061 Å at 90.0°, 90.2° and 90.0°), with a face of 5.248 × 7.142 Å at 89.9°. Hf and Zr fill alternate planes, which cross the film. Energies are on a 2×1 k-mesh that is shifted off Γ. Levels are on a 2×2 one with Γ, which can miss a band's edge, and so are HSE06's energies, as differences from r²SCAN+rVV10's. One-shot HSE06 is HSE06's energy and levels on r²SCAN+rVV10's orbitals, without self-consistency. There is no vibrational energy, substrate or electrode. The learned potential PET-MAD, with an electrostatic term of ours, relaxed 1032 arrangements of a face on 2 cuts between the layers of cations, with the inside held, and then 65 whole films. It also relaxed 12 starts made from the forms that like films take at another thickness or strain, in a smaller cell or in a like compound, or from its own with Hf and Zr exchanged. This film comes from such a start. With steps from PET-MAD, r²SCAN+rVV10 relaxed 5 structures, and this is the lowest that keeps the phase. The others ended +0.08, +0.60, -1.66 and -1.66 eV from it. One that only DFT keeps may have little or no barrier against leaving its phase. No larger cell was searched, and no other phase unless this film or a like one fell into it. Every atom was free, with no symmetry. The other functionals' values are single points on that structure and on its crystal's. By our own marks, a film keeps its phase if at most a twentieth of its middle layers' bonds break, as few are new, and as vectors they lie within 0.35 Å of the crystal's on average. A bond that moves by over 1.2 Å counts as broken.", "known_errors": ["r²SCAN+rVV10's bare surface energies, as means over Wulff shapes, against 17 measured on oxides, nearly all by calorimetry on powders: 28% off on average (our mark is 25%), and 7 are too large in size; the changes between them are 79% off (mark 50%), and 37 of 49 go the right way. This missed our marks. The measurements disagree too: monoclinic ZrO2 has 3.45 J/m² by its heat of solution (Radha et al., 2009), and 1.93 by that of adsorbing water (Drazin and Castro, 2015).", "r²SCAN+rVV10's shifts of the outer atoms, against 18 from diffraction on TiO2, Al2O3, MgO and ZnO: 64% off on average (our mark is 40%), and 12 are too large in size; 16 of 18 have the right sign. This missed our marks.", "The crystals' ionisation energies in HSE06, one-shot or self-consistent, against 9 from photoemission on oxides and GaN: 7% off on average (our mark is 10%), and 3 are too large in size; the changes between them are 71% off (mark 50%), and 24 of 27 go the right way. This missed our marks.", "A search with twice the effort, from another seed, found a lower form, by over 0.02 J/m², in 0 of 40 bare films that keep their phase. The largest gain was 0.00 J/m², or 0% of their mean surface energy.", "The records give the forms so found, but a film with no such start may have missed as much.", "In PBEsol, Quantum ESPRESSO's energies for each area differ from VASP's by 1.1% on average, in 82 of our bare films.", "On average over the 306 of our bare Hf0.5Zr0.5O2 films that had both, one-shot HSE06 differs from self-consistent HSE06 by 0.2% in the energy for each area, +0.05 eV (+0.6%) in the ionisation energy and +0.13 eV (+2.4%) in the gap."], "doubts": ["Some of these results are doubtful; see the notes after them."], "thickness_at_the_crystal's_density_nm": 1.43, "r²SCAN+rVV10_phase": "Of the 81 bonds that its middle has as cut, it has broken 2, and it has made 3 new. As vectors they lie 0.33 Å from the crystal's. The coordination there is 6.5. So it keeps its phase. It is only metastable, as another film that was found lies 1.66 eV a cell (104 meV per cation) lower in r²SCAN+rVV10, at the same lattice. Of the 81 bonds that that one's middle has as cut, it has broken 9, and it has made 9 new. As vectors they lie 0.65 Å from the crystal's. The coordination there is 6.3. So it has left its phase, as it was cut. Of the compound's crystals that we calculated, each turned and strained to fit, the nearest to its middle is tetragonal (P4₂/nmc), with the atoms a root-mean-square 0.24 Å off, and the next is polar orthorhombic (Pca2₁), at 0.46 Å. That is no close fit.", "energies": {"about": "The film's energy over that of its crystal, for the area of its two faces, so it's their mean.", "excess_energy_J_per_m2": {"r²SCAN+rVV10": 2.035, "r²SCAN": 1.777, "PBEsol": 1.652, "LDA": 1.878, "one-shot HSE06": 1.636, "HSE06": 1.631, "spread_as_percent_of_the_main_value": 20}, "the_compound's_usual_phase": "monoclinic (P2₁/c)", "the_film's_energy_over_that_phase's_crystal_meV_per_cation": {"r²SCAN+rVV10": 633.7, "r²SCAN": 574.4, "PBEsol": 538.3, "LDA": 592.5, "one-shot HSE06": 544.4, "HSE06": 543.5}, "its_own_crystal's_part_of_that_meV_per_cation": {"r²SCAN+rVV10": 38.7, "r²SCAN": 54.6, "PBEsol": 55.2, "LDA": 43.3, "one-shot HSE06": 66.1, "HSE06": 66.5}}, "r²SCAN+rVV10_stress": {"about": "The film's stress beyond its crystal's, as the mean of its two faces. It's positive where a face would shrink, and x is along the cell's first axis.", "excess_stress_N_per_m": {"xx": -2.23, "yy": 1.83, "xy": -2.27}}, "r²SCAN+rVV10_polarisation": {"the_crystal's_bound_charge_by_formal_charges": "0.91 e on each face of the cell (39 μC/cm²), positive on the bottom", "cations'_mean_shift_against_the_anions_along_x_y_and_the_normal_A": {"in_the_crystal": [0.016, 0.204, -0.203], "in_the_film's_middle": [0.03, 0.111, -0.044]}, "about_that_shift": "The film's is the crystal's, plus the mean change in each middle cation's offset from the centre of the 8 anions that are its nearest in the unstrained crystal.", "that_shift_in_the_middle_along_the_crystal's_as_percent_of_it": 39}, "levels_eV": {"the_top's_vacuum_over_the_bottom's": {"r²SCAN+rVV10": 1.74, "r²SCAN": 1.74, "PBEsol": 1.59, "LDA": 1.57, "HSE06": 1.86}, "about_the_edges": "Against the vacuum beside each face. The film's own edges are its last filled and first empty levels, wherever in the film they lie. The crystal's edges are those of the bulk, placed by the mean potential at the middle layers' cations, so they leave out surface states and confinement.", "the_film's_own_edges": {"r²SCAN+rVV10": {"top": {"ionisation_energy": 6.41, "electron_affinity": 3.53}, "bottom": {"ionisation_energy": 4.67, "electron_affinity": 1.79}, "gap": 2.88}, "one-shot HSE06": {"top": {"ionisation_energy": 7.16, "electron_affinity": 3.19}, "bottom": {"ionisation_energy": 5.42, "electron_affinity": 1.45}, "gap": 3.98}, "HSE06": {"top": {"ionisation_energy": 7.1, "electron_affinity": 3.38}, "bottom": {"ionisation_energy": 5.24, "electron_affinity": 1.51}, "gap": 3.72}}, "the_crystal's_edges": {"r²SCAN+rVV10": {"top": {"ionisation_energy": 7.12, "electron_affinity": 2.54}, "bottom": {"ionisation_energy": 5.38, "electron_affinity": 0.8}, "gap": 4.58}, "one-shot HSE06": {"top": {"ionisation_energy": 7.87, "electron_affinity": 2.07}, "bottom": {"ionisation_energy": 6.13, "electron_affinity": 0.33}, "gap": 5.79}, "HSE06": {"top": {"ionisation_energy": 7.87, "electron_affinity": 2.16}, "bottom": {"ionisation_energy": 6.01, "electron_affinity": 0.3}, "gap": 5.71}}}, "r²SCAN+rVV10_structure": {"about": "Coordinations are Hoppe's effective ones, with their weighted bond lengths. An anion's charge is Bader's, with its hydrogens'. A face's anions are those down to 1.2 Å under its outer layer of cations.", "space_group_within_0.05_A": "P1", "its_cut_leaves_two_like_faces": false, "the_crystal": {"coordination": 6.8, "bond_A": 2.139, "bader_charge_e": 2.67, "anions": ["4 O on 3 cations at 2.11 Å, -1.33 e", "4 O on 4 cations at 2.18 Å, -1.34 e"]}, "layers_of_cations_from_the_top": {"coordination": [5.3, 6.0, 6.8, 6.6, 6.3, 6.3, 6.7, 5.3], "bond_A": [2.083, 2.119, 2.131, 2.12, 2.115, 2.118, 2.142, 2.075], "bader_charge_e": [2.61, 2.64, 2.67, 2.66, 2.66, 2.66, 2.66, 2.58]}, "spacings_between_them_A": [1.448, 2.073, 1.48, 2.061, 1.688, 2.05, 1.336], "their_changes_from_the_crystal's_percent": [-18.5, 15.6, -16.7, 14.9, -5.0, 14.3, -24.8], "each_face's_anions_and_any_foreign_ones_inside": {"top": ["2 O on 2 cations at 2.01 Å, -1.24 e", "3 O on 3 cations at 2.11 Å, -1.31 e"], "bottom": ["1 O on 2 cations at 2.01 Å, -1.27 e", "3 O on 3 cations at 2.14 Å, -1.32 e"]}, "cell_A": [[5.248, 0.0, 0.0], [0.018, 7.142, 0.0], [0.0, 0.0, 27.3]], "fractional_positions": {"O": "0.3465 0.9911 0.7443; 0.2163 0.5164 0.7277; 0.8091 0.8814 0.7202; 0.6801 0.4733 0.7198; 0.0734 0.2335 0.6777; 0.1842 0.7618 0.6583; 0.5660 0.1563 0.6581; 0.6672 0.7172 0.6473; 0.7938 0.4041 0.6034; 0.2698 0.4765 0.6004; 0.2173 0.0258 0.5931; 0.7164 0.9786 0.5819; 0.0865 0.7437 0.5454; 0.5939 0.6440 0.5301; 0.2151 0.2595 0.5218; 0.7128 0.2416 0.5198; 0.3212 0.9403 0.4796; 0.8982 0.5396 0.4639; 0.8086 0.9490 0.4615; 0.4061 0.4656 0.4419; 0.1312 0.2086 0.4160; 0.2526 0.7546 0.3940; 0.6317 0.1479 0.3901; 0.7524 0.7129 0.3863; 0.8811 0.3912 0.3394; 0.3444 0.4730 0.3324; 0.2913 0.0127 0.3286; 0.7972 0.9707 0.3184; 0.7255 0.6325 0.2727; 0.2143 0.7459 0.2640; 0.2995 0.2398 0.2576; 0.8169 0.2330 0.2557", "Zr": "0.3986 0.2479 0.7189; 0.9055 0.9839 0.6570; 0.4172 0.7615 0.5901; 0.9634 0.4829 0.5398; 0.4849 0.1879 0.4582; 0.9765 0.9751 0.3910; 0.5104 0.7429 0.3255; 0.0433 0.4733 0.2759", "Hf": "0.4647 0.7433 0.7146; 0.9561 0.5114 0.6703; 0.4834 0.2424 0.5854; 0.9975 0.0144 0.5272; 0.5588 0.7135 0.4579; 0.0728 0.4935 0.4014; 0.5697 0.2342 0.3167; 0.0756 0.0134 0.2684"}}, "notes_on_the_results": {"doubts": ["By formal charges, the crystal's polarisation and any moved ions leave over 11 μC/cm² on each face. So its energy and stress include those of the field and the changed polarisation throughout it, and aren't its faces' own.", "Any faces with which it leaves its phase are passed over, so its faces needn't be those that it has at other thicknesses.", "No barrier towards the lower film was calculated, so this one may only rest on a shoulder on the way there."]}, "run_times": ["a crystal's r²SCAN+rVV10 relaxation in VASP, with steps from PET-MAD, 5 runs (12 to 24 atoms): 246 to 776 s each on 16 vCPUs (AMD EPYC, Intel Xeon).", "a search of the faces with the learned potential PET-MAD, 2 runs (48 atoms): 553 to 866 s each on 16 vCPUs (AMD EPYC, Intel Xeon).", "a film's r²SCAN+rVV10 relaxation in VASP, with steps from PET-MAD, 6 runs (48 atoms): 423 to 2,193 s each on 16 vCPUs (AMD EPYC, Intel Xeon).", "relaxations with the learned potential PET-MAD (48 atoms): 83 s on 8 vCPUs (Intel Xeon).", "a film's single points in VASP, in r²SCAN+rVV10, r²SCAN, PBEsol and the LDA, with Bader's charges by critic2 (48 atoms): 595 s on 16 vCPUs (Intel Xeon).", "a film's one-shot HSE06 single point in VASP, after one in r²SCAN+rVV10 (48 atoms): 780 s on 16 vCPUs (AMD EPYC).", "a film's HSE06 single point in VASP, after one in r²SCAN+rVV10 (48 atoms): 4,811 s on 32 vCPUs (AMD EPYC).", "a crystal's single points in VASP, in r²SCAN+rVV10, r²SCAN, PBEsol and the LDA, with Bader's charges by critic2 (12 atoms): 135 s on 8 vCPUs (AMD EPYC).", "a crystal's one-shot HSE06 single point in VASP, after one in r²SCAN+rVV10, 3 runs (12 atoms): 174 to 210 s each on 8 vCPUs (AMD EPYC).", "a crystal's HSE06 single point in VASP, after one in r²SCAN+rVV10, 3 runs (12 atoms): 929 to 1,441 s each on 32 vCPUs (AMD EPYC).", "a crystal's single points in VASP, in r²SCAN+rVV10, r²SCAN, PBEsol and the LDA, with Bader's charges by critic2, 2 runs (12 atoms): 169 to 322 s each on 16 vCPUs (AMD EPYC)."]}